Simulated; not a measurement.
{"formula": "La4Bi3", "space_group": "I-43d", "property": "vacancy", "of": {"defect": "Bi vacancy", "charge": 0}, "method": {"name": "r²SCAN+rVV10 supercell, relaxed in a fixed cell", "program": "dft", "known_error": "In 25 pure metals the vacancy's energy was 0.3 eV from the measured one on average and up to 1.1 eV off; no alloy or metallic compound was checked, and of magnetic compounds only two oxides, whose O vacancies were 0.3 and 0.9 eV too high."}, "notes": ["It is in a ferromagnetic supercell of 56 atoms that repeats every 13.9 Å.", "In the compound the chemical potential of Bi is at most its element's, and wherever it is lower, the vacancy costs less by as much.", "The values leave out spin–orbit coupling."], "caution": "The crystal's structure or ground state is in some doubt; see the notes after the results.", "structure": {"cell": {"a": 9.86}, "sites": [["La", "16c", 0.0707, 0.0707, 0.0707], ["Bi", "12a", 0.375, 0, 0.25]], "relaxed_in": "r²SCAN+rVV10", "starting_structure": "a calculated one from the Materials Project"}, "values": {"formation_energy_with_its_atom_put_in_its_element_eV": 3.84, "the_same_with_no_atom_moved_eV": 3.99, "element_as": "rhombohedral Bi (space group R-3m)", "change_of_net_moment_muB": 0.7}, "ground_state": {"method": "r²SCAN+rVV10", "program": "dft", "energy_above_hull_meV_per_atom": 16, "magnetic_order": "ferromagnetic"}, "notes_on_the_results": {"notes": ["Relaxing moves the nearest atoms: 8 La by between 0.27 Å inwards and 0.08 Å outwards.", "A learned potential (PET-OMat) gave DFT its first guess, and found no other low minimum by pushing the atoms around this vacancy.", "The remaining notes are on the crystal's structure and ground state.", "DFT often gives a metal weak moments that the real one lacks, so this one's may not be real."]}, "run_times": {"this_property": ["The learned potential PET-OMat, relaxations of a supercell with a vacancy (55 atoms, 1 defect position): 25 s on 16 vCPUs (Intel Xeon).", "r²SCAN+rVV10 relaxation in a fixed cell, 2 runs (2×2×2 k-mesh, spin-polarised, 4 steps): 88 s (56 atoms) and 99 s (55 atoms) on 16 vCPUs (Intel Xeon).", "r²SCAN+rVV10 single point, 3 runs (spin-polarised): from 56 s (14 atoms, 500 k-points) to 18 min (55 atoms, 5×5×5 k-mesh) on 16 vCPUs (Intel Xeon), summing to 21 min.", "r²SCAN+rVV10 single point (14 atoms, 32 k-points, spin-polarised): 82 s on 4 vCPUs (Intel Xeon).", "Together these used 6.8 vCPU-hours.", "Its runs, timed or not, include those on the perfect crystal, but not any shared ones behind its element's energy."]}}